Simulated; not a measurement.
{"material": "amorphous As₃₀Se₇₀", "nominal_atomic_percent": {"As": 30.0, "Se": 70.0}, "how_its_cells_were_made": "A learned potential (a NEP) cooled 6 melts of about 100 atoms (starting temperature 1200 K) at 0.7 K/ps, under 0.3 GPa, and another, PET-MAD, annealed them. VASP, in r²SCAN+rVV10 without spin, then relaxed each glass's atoms and volume at 0 K. The melts were cooled under a load, which was chosen to bring six trial glasses near their measured densities. So fast a quench leaves more disorder than a real glass has, and the composition may really crystallise or unmix.", "cell": "Number 1 of 6. One cell's values scatter about the glass's.", "atoms_in_the_cell": {"As": 30, "Se": 70}, "structure": {"method": "A learned potential's quench, last relaxed in r²SCAN+rVV10 by our DFT code.", "cubic_cell_side_angstrom": 14.428, "positions_angstrom": {"As": [[12.99, 11.57, 11.18], [12.55, 6.05, 2.9], [14.01, 9.66, 8.02], [9.32, 2.67, 6.04], [14.16, 14.38, 13.09], [6.31, 4.3, 9.1], [6.91, 10.83, 6.07], [4.04, 4.55, 11.88], [1.13, 6.83, 9.57], [0.55, 1.73, 6.29], [9.38, 10.58, 1.16], [10.8, 2.34, 0.31], [5.67, 7.53, 9.96], [8.24, 2.66, 11.58], [2.68, 6.96, 14.1], [11.29, 6.68, 10.93], [12.79, 9.93, 0.16], [4.13, 7.45, 3.37], [1.86, 10.99, 13.34], [11.92, 14.29, 2.36], [2.84, 3.47, 8.14], [12.86, 12.2, 5.19], [1.07, 0.56, 9.8], [7.94, 1.78, 2.62], [3.42, 9.85, 5.63], [11.75, 8.0, 5.8], [12.51, 5.22, 13.81], [1.34, 2.57, 0.07], [6.41, 9.4, 12.93], [10.11, 9.69, 4.98]], "Se": [[7.64, 6.31, 9.18], [10.94, 5.79, 1.15], [8.41, 8.15, 13.43], [12.95, 7.27, 12.56], [8.44, 12.63, 2.08], [5.61, 2.38, 2.81], [1.68, 13.33, 4.39], [0.18, 10.48, 5.05], [7.23, 12.38, 7.93], [5.14, 9.94, 7.39], [1.93, 8.7, 12.61], [8.5, 8.92, 2.67], [8.64, 3.66, 3.97], [12.65, 9.48, 10.03], [2.98, 7.49, 5.47], [13.49, 8.58, 4.16], [0.77, 1.05, 3.97], [11.02, 5.93, 4.73], [6.65, 0.97, 12.35], [0.58, 11.87, 8.32], [1.87, 14.11, 11.87], [9.98, 13.33, 3.66], [0.79, 0.26, 0.77], [13.97, 4.07, 2.65], [11.61, 11.0, 2.01], [2.99, 14.31, 8.51], [11.3, 12.88, 9.88], [12.88, 2.89, 6.31], [11.47, 2.22, 2.64], [8.41, 2.84, 0.51], [6.26, 14.09, 10.46], [8.96, 13.78, 7.28], [4.92, 1.07, 9.09], [3.16, 5.78, 8.68], [12.49, 5.09, 9.55], [1.25, 2.98, 9.89], [0.82, 7.19, 1.18], [7.71, 0.92, 5.97], [8.45, 9.03, 6.57], [3.6, 11.51, 0.48], [13.75, 6.36, 8.02], [13.47, 13.33, 7.28], [14.04, 2.36, 12.81], [4.85, 12.52, 13.16], [7.99, 2.57, 9.21], [4.78, 0.4, 1.86], [3.83, 13.67, 5.26], [5.32, 13.21, 3.49], [10.34, 1.46, 11.63], [9.67, 13.6, 11.36], [11.0, 14.36, 0.15], [1.54, 3.91, 6.14], [11.3, 11.08, 6.6], [6.75, 6.32, 6.07], [6.86, 9.55, 10.58], [7.04, 11.69, 13.47], [11.32, 1.14, 5.84], [10.64, 4.77, 12.3], [3.44, 1.89, 13.42], [4.75, 3.79, 14.04], [4.77, 9.76, 3.63], [5.87, 4.15, 6.73], [0.22, 11.4, 0.68], [1.81, 5.3, 12.6], [11.44, 11.1, 12.94], [1.4, 5.58, 2.8], [6.13, 6.12, 3.83], [5.46, 6.5, 12.16], [7.57, 7.37, 1.01], [1.86, 8.94, 8.62]]}}, "density": {"method": "The volume that VASP's r²SCAN+rVV10 gave after the learned potential's quench.", "known_error": "It was about 4% under the measured density in 32 chalcogenide glasses and films.", "g_per_cm3": 4.3}, "thermal_conductivity": {"method": "Calculated by the harmonic theory of Allen and Feldman, in r²SCAN+rVV10 without spin, by our plane-wave PAW DFT code. That relaxed the cell's atoms again at its volume, to 0.003 eV/Å, and found its force constants by perturbation theory, at 300 eV and Γ. They were interpolated to 4×4×4 wavevectors, with the long-ranged forces of the Born charges. A mode's diffusivity sums its couplings to the others by the heat flux, and we gave that sum's delta function a Gaussian's standard deviation of 0.36 meV, which is four spacings of the lower half of the modes. The modes have Bose–Einstein statistics, and the structure is frozen at every temperature. Anharmonicity, the long free paths of sound waves, any electrons' heat and a film's interfaces are left out.", "known_error": "It usually reads low, and it failed its check on changes. For about 35 chalcogenide glasses and films at room temperature, it gave a median of about 0.75 of the measured value, and 0.6 to 1.15 for eight in ten. Most bulk selenides read about 0.7, as did Ge₂Sb₂Te₅, the best-measured film, while one laboratory's films and two Te-rich glasses mostly read high. It followed the changes among bulk Ge–Ga–Se glasses, but among like tellurides it did worse than assuming none. Other temperatures are unchecked, and many such glasses soften or crystallise below 600 K.", "at_300_k_w_per_m_k": 0.136, "along_x_y_and_z_at_300_k_w_per_m_k": [0.134, 0.146, 0.129], "by_temperature_w_per_m_k": {"100 K": 0.122, "150 K": 0.13, "200 K": 0.133, "250 K": 0.135, "300 K": 0.136, "400 K": 0.137, "500 K": 0.138, "600 K": 0.138}}, "dielectric_response": {"method": "Perturbation theory in r²SCAN+rVV10 by our DFT code, on one shifted k-point, with the ions' part from the harmonic modes at Γ. One soft mode can dominate that part in a cell.", "known_error": "These weren't checked against measurements, and defect levels in a quenched cell's gap can inflate them. In 99 chalcogenide cells the electronic constant was a median 6% above that of a method in VASP, and the static one 9%.", "electronic_dielectric_constant": 7.88, "static_dielectric_constant": 10.3, "mean_born_charges_e": {"As": 1.68, "Se": -0.72}}, "run_times": ["r²SCAN+rVV10 relaxation, perturbation theory with a field and Allen–Feldman sums in our DFT code (100 atoms): 1,097 s on 16 vCPUs (AMD EPYC)."]}